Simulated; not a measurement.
{"formula": "Cs6AuH4", "space_group": "Cmcm", "property": "relaxed structure and formation energy", "method": {"name": "r²SCAN+rVV10", "program": "dft"}, "notes": ["The values with spin–orbit coupling rest on a further run, with no atom moved. All the others leave it out.", "The hull is built from a list of measured and predicted phases of these elements, in the same method. Most of those were relaxed by a learned potential and then loosely by DFT, which in a few left the potential's cell as it was.", "In our tests the cohesive energies of 22 transition metals missed by 0.4 eV per atom on average, and a compound carries its elements' errors in proportion.", "The states at the Fermi level are averaged over about 0.1 eV.", "The formation energy leaves out zero-point energy, which matters with so much hydrogen.", "A label such as Cs1 counts that element's sites, in the structure's order.", "The formation energy is relative to bcc Cs, fcc Au and H₂ molecules.", "Our list of phases has no other structure of this formula, so none was compared."], "structure": {"cell": {"a": 4.599, "b": 14.777, "c": 22.771}, "sites": [["Cs", "4a", 0, 0, 0], ["Cs", "4c", 0, 0.161, 0.25], ["Cs", "8f", 0, 0.2683, 0.5853], ["Cs", "8f", 0, 0.4604, 0.1535], ["Au", "4c", 0, 0.8448, 0.25], ["H", "8f", 0, 0.0952, 0.1208], ["H", "8f", 0, 0.3623, 0.0373]], "relaxed_in": "r²SCAN+rVV10", "before_relaxation": {"source": "a calculated one from the Alexandria database", "space_group": "Cmcm", "cell": {"a": 4.664, "b": 15.195, "c": 23.53}, "sites": [["Cs", "4a", 0, 0, 0], ["Cs", "4c", 0, 0.1652, 0.25], ["Cs", "8f", 0, 0.2725, 0.5822], ["Cs", "8f", 0, 0.4602, 0.1532], ["Au", "4c", 0, 0.8482, 0.25], ["H", "8f", 0, 0.0958, 0.1191], ["H", "8f", 0, 0.3628, 0.0383]]}}, "values": {"formation_energy_eV_per_atom": -0.236, "energy_above_hull_meV_per_atom": 44, "cohesive_energy_eV_per_atom": 1.86, "band_gap_eV": 0.0, "states_at_fermi_level_per_eV_per_atom": 0.39, "unenhanced_sommerfeld_coefficient_mJ_per_K2_per_mol_of_atoms": 0.92, "density_g_per_cm3": 4.29, "volume_Å3_per_atom": 35.17, "magnetic_order": "none", "formation_energy_with_spin_orbit_eV_per_atom": -0.23, "band_gap_with_spin_orbit_eV": 0.0, "states_at_fermi_level_with_spin_orbit_per_eV_per_atom": 0.4, "dimensions_of_bonding": 3, "is_polar": false, "nearest_neighbours_Å": {"Cs–H": 3.02, "Cs–Au": 3.56}, "neighbours": {"Cs1": "6 H (2 at 3.09 and 4 at 3.19 Å) [CsH₆ octahedron, angles 87 to 93°]", "Cs2": "2 H at 3.10 Å (143° apart) and 2 Au at 3.56 Å (Au–Cs–Au 80°)", "Cs3": "5 H (1 at 3.12, 2 at 3.16 and 2 at 3.20 Å) and 1 Au at 4.11 Å [CsH₅ square pyramid]", "Cs4": "3 H (1 at 3.02 and 2 at 3.13 Å) and 2 Au at 3.61 Å (Au–Cs–Au 79°) [CsH₃, with angles of 94 and 96°]", "Au": "8 Cs (2 at 3.56, 4 at 3.61 and 2 at 4.11 Å)", "H1 and H2": "6 Cs at 3.02 to 3.20 Å"}, "lowest_mixture_of_other_formulas": [{"formula": "CsH", "space_group": "Pm-3m", "share_of_atoms": 0.727, "formation_energy_eV_per_atom": -0.3, "structure_is_from": "the Materials Project"}, {"formula": "Cs5Au3", "space_group": "P4/ncc", "share_of_atoms": 0.242, "formation_energy_eV_per_atom": -0.253, "structure_is_from": "Alexandria"}, {"formula": "Cs", "share_of_atoms": 0.03}], "energy_above_that_mixture_meV_per_atom": 44}, "notes_on_the_results": {"notes": ["DFT reaches this structure both by itself and after a learned potential has taken the relaxation's first steps. No distortion of lower symmetry was looked for, except any that an order of spins or orbitals brings, so the crystal may be unstable against one.", "The CsH in the mixture lies 7 meV per atom below a measured form, which is in space group Fm-3m (COD 9008622).", "No moments survive from a start with parallel spins.", "Its Fermi level lies about 0.4 eV above a gap of about 2.3 eV, with 2 electrons between them for every 22 atoms."], "on_the_method": {"known_error": "On compounds with a large volume per atom in our tests, it missed measured formation enthalpies by 0.06 eV per atom and volumes by 1.7% on average. Its competing phases and elements may have used any of our builds. Put on one zero, their energies agreed within 0.13 meV per atom in nine of ten, but about one magnetic run in fifty ended in another state."}}, "run_times": {"relaxation_and_ground_state": ["The learned potential PET-MAD, first guess at the structure, which DFT may not use (22 atoms): 16 s on 4 vCPUs (AMD EPYC).", "r²SCAN+rVV10 single point, 4 runs (22 atoms): from 12 s (15 k-points, spin-polarised) to 27 s (48 k-points, spin-polarised, light settings) on 16 vCPUs (Intel Xeon), summing to 69 s.", "r²SCAN+rVV10 relaxation, 3 runs (22 atoms): from 20 s (24 k-points, 5 steps) to 58 s (48 k-points, 6 steps) on 16 vCPUs (Intel Xeon), summing to 2.2 min.", "r²SCAN+rVV10 single point with band energies (22 atoms, 96 k-points, bands at 86 k-points): 26 s on 16 vCPUs (AMD EPYC).", "r²SCAN+rVV10 single point with density of states (22 atoms, 40 k-points, 320-point k-mesh for the density of states): 36 s on 16 vCPUs (AMD EPYC).", "r²SCAN+rVV10+SOC single point with density of states (22 atoms, 40 k-points, 320-point k-mesh for the density of states): 2.1 min on 16 vCPUs (Intel Xeon).", "Together these used 1.7 vCPU-hours."]}}